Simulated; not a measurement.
{"formula": "Ca5Au12Al2", "space_group": "C2/m", "property": "Bader charges", "method": {"name": "r²SCAN, with Bader's analysis of the density", "program": "our DFT code", "known_error": "In our tests on over 100 crystals, our DFT code's and VASP's mean charges of an element differed by 0.01 e in the median, and by about 0.3 e at most, in perchlorates, where our DFT code's match a calculation with all the electrons."}, "notes": ["Sites are numbered by element in the order of the structure's list, and are given only where an element's atoms differ by 0.05 e or more.", "A Bader charge is not an oxidation state: in a salt it's usually smaller, and in an alloy it also counts how the atoms share the space.", "Our own script averages the atoms' charges, and gives any maximum of the density on a bond between two like atoms of a non-metal or metalloid to those atoms.", "Electrons between the atoms, as in an electride, count as an atom's unless the density has a maximum there.", "The values leave out spin–orbit coupling."], "values": {"mean_charges_e": {"Ca": 1.43, "Au": -0.9, "Al": 1.85}, "charges_of_unlike_sites_e": {"Au1": -1.04, "Au2": -1.01, "Au3": -0.84, "Au4": -0.85}, "mean_basin_volumes_Å3": {"Ca": 13.5, "Au": 26.1, "Al": 7.7}}, "structure": {"cell": {"a": 15.681, "b": 7.485, "c": 6.771, "beta": 94.06}, "sites": [["Ca", "2a", 0, 0, 0], ["Ca", "4i", 0.2421, 0, 0.9261], ["Ca", "4i", 0.3034, 0, 0.4465], ["Au", "4i", 0.0932, 0, 0.5951], ["Au", "4i", 0.4435, 0, 0.7677], ["Au", "8j", 0.1015, 0.3052, 0.8513], ["Au", "8j", 0.1481, 0.1857, 0.2506], ["Al", "4h", 0, 0.2841, 0.5]], "relaxed_in": "r²SCAN", "starting_structure": "a calculated one from the Alexandria database"}, "ground_state": {"method": "r²SCAN", "program": "our DFT code", "energy_above_hull_meV_per_atom": 78, "magnetic_order": "none"}, "run_times": {"this_property": ["Our DFT code, r²SCAN single point with Bader charges (19 atoms, 240 k-points): 49 s on 16 vCPUs (Intel Xeon)."]}}